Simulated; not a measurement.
{"formula": "NbRh5In4", "space_group": "P4/mmm", "property": "relaxed structure and formation energy", "method": {"name": "r²SCAN", "program": "dft", "known_error": "On alloys and other crystals with few anions or none in our tests, it missed measured formation enthalpies by 0.05 eV per atom and volumes by 1.5% on average. Its competing phases and elements may have used any of our builds. Put on one zero, their energies agreed within 0.13 meV per atom in nine of ten, but about one magnetic run in fifty ended in another state."}, "notes": ["DFT took every step of the relaxation. No distortion of lower symmetry was looked for, except any that an order of spins or orbitals brings, so the crystal may be unstable against one.", "The hull is built from a list of measured and predicted phases of these elements, in the same method. Most of those were relaxed by a learned potential and then loosely by DFT, which in a few left the potential's cell as it was.", "In our tests the cohesive energies of 22 transition metals missed by 0.4 eV per atom on average, and a compound carries its elements' errors in proportion.", "The states at the Fermi level are averaged over about 0.1 eV.", "A label such as Rh1 counts that element's sites, in the structure's order.", "The formation energy is relative to bcc Nb, fcc Rh and tetragonal In.", "Our list of phases has no other structure of this formula, so none was compared."], "caution": "Some of these results are doubtful; see the notes after them.", "structure": {"cell": {"a": 3.062, "c": 17.421}, "sites": [["Nb", "1a", 0, 0, 0], ["Rh", "1d", 0.5, 0.5, 0.5], ["Rh", "2h", 0.5, 0.5, 0.0983], ["Rh", "2h", 0.5, 0.5, 0.3017], ["In", "2g", 0, 0, 0.2021], ["In", "2g", 0, 0, 0.401]], "relaxed_in": "r²SCAN", "before_relaxation": {"source": "a calculated one from the Alexandria database", "space_group": "P4/mmm", "cell": {"a": 3.073, "c": 17.762}, "sites": [["Nb", "1a", 0, 0, 0], ["Rh", "1d", 0.5, 0.5, 0.5], ["Rh", "2h", 0.5, 0.5, 0.0996], ["Rh", "2h", 0.5, 0.5, 0.3014], ["In", "2g", 0, 0, 0.2021], ["In", "2g", 0, 0, 0.4009]]}}, "values": {"formation_energy_eV_per_atom": -0.492, "energy_above_hull_meV_per_atom": 39, "cohesive_energy_eV_per_atom": 4.81, "band_gap_eV": 0.0, "states_at_fermi_level_per_eV_per_atom": 0.55, "unenhanced_sommerfeld_coefficient_mJ_per_K2_per_mol_of_atoms": 1.29, "density_g_per_cm3": 10.84, "volume_Å3_per_atom": 16.34, "magnetic_order": "none", "dimensions_of_bonding": 3, "is_polar": false, "nearest_neighbours_Å": {"Nb–Rh": 2.76, "Rh–In": 2.77}, "neighbours": {"Nb": "8 Rh at 2.76 Å and 4 Nb at 3.06 Å", "Rh1": "8 In at 2.77 Å and 4 Rh at 3.06 Å", "Rh2": "4 Nb at 2.76 Å, 4 In at 2.82 Å and 4 Rh at 3.06 Å", "Rh3": "8 In (4 at 2.77 and 4 at 2.78 Å) and 4 Rh at 3.06 Å", "In1": "8 Rh (4 at 2.78 and 4 at 2.82 Å) and 4 In at 3.06 Å", "In2": "8 Rh at 2.77 Å and 4 In at 3.06 Å"}, "shortest_distances_of_other_pairs_Å": {"Nb–In": 3.52}, "lowest_mixture_of_other_formulas": [{"formula": "NbRh4In3", "space_group": "I4/mmm", "share_of_atoms": 0.711, "formation_energy_eV_per_atom": -0.533, "structure_is_from": "Alexandria"}, {"formula": "Rh5In6", "space_group": "P-3m1", "share_of_atoms": 0.244, "formation_energy_eV_per_atom": -0.512, "structure_is_from": "our own calculations"}, {"formula": "NbRh3", "space_group": "P6_3/mmc", "share_of_atoms": 0.044, "formation_energy_eV_per_atom": -0.582, "structure_is_from": "the Materials Project"}], "energy_above_that_mixture_meV_per_atom": 39}, "notes_on_the_results": {"notes": ["Started from a learned potential's guess instead, DFT relaxes the crystal into another form, which isn't clearly lower.", "No lower state came from starting with parallel or opposed spins. The first, coarse run had moments, which died in the relaxation."]}, "run_times": {"relaxation_and_ground_state": ["The learned potential PET-MAD, first guess at the structure, which DFT may not use (10 atoms): 15 s on 4 vCPUs (AMD EPYC).", "r²SCAN single point, 16 runs: from 7 s (10 atoms, 50 k-points, spin-polarised) to 71 s (10 atoms, 512 k-points, spin-polarised) on 4 vCPUs (AMD EPYC), summing to 5.4 min.", "r²SCAN single point, 7 runs (20 atoms, spin-polarised, light settings): from 11 s to 54 s (both of those: 128 k-points) on 16 vCPUs (AMD EPYC), summing to 3.2 min.", "r²SCAN relaxation, 6 runs (10 atoms): from 9 s (512 k-points, 4 steps) to 26 s (256 k-points, spin-polarised, 8 steps) on 16 vCPUs (AMD EPYC), summing to 1.8 min.", "r²SCAN relaxation, 2 runs (10 atoms, 98 k-points, spin-polarised, 4 steps): 18 to 19 s each on 4 vCPUs (AMD EPYC).", "r²SCAN single point with band energies (10 atoms, 324 k-points, bands at 162 k-points): 12 s on 16 vCPUs (AMD EPYC).", "Together these used 1.8 vCPU-hours."]}}